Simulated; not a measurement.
{"formula": "VPS4", "space_group": "C2/m", "property": "surface energy and band edges", "of": {"face": "(1 1 -1)", "termination": "S, with S at 0.35 Å, P at 1.31 Å and V at 1.81 Å beneath it as cut"}, "method": {"name": "r²SCAN+rVV10 on a slab, with HSE06 for the band edges that are marked so", "program": "dft", "known_error": "Magnets with a gap are untested, and on ten faces of other crystals ionisation energies were on average 0.8 eV too low in r²SCAN and 0.4 eV off in HSE06, and up to 1.7 and 1.1 too low."}, "notes": ["The slab was started in the crystal's magnetic order, and no other was tried at the face.", "Layers, chains or molecules can stay where the learned potential left them, with forces under the limit, so the outer atoms' moves are unsure.", "The moments are sizes, for each element's outermost atoms, however deep those lie. Each is within a sphere whose radius is about 0.4 of its atom's shortest bond, so a change in that bond at the face changes the value by that alone.", "The cut isn't flat, but goes round some atoms.", "The cut breaks 3.5 V–S (2.47 Å) bonds per nm², for the two new faces together.", "The slab's atoms weren't shaken in DFT, so any distortion that orders the orbitals at the face may have been missed. In our tests with a U on six faces whose ions have a choice of orbitals, shaking lowered two surface energies, by 12 and 23%.", "The slab is bare and stoichiometric. A learned potential (PET-OMat) chose its cut and starting positions, from which r²SCAN+rVV10 relaxed it, with its middle held. A reconstruction may have been missed.", "The remaining notes are on the crystal's structure and ground state.", "Without a U, the gap in r²SCAN+rVV10 of a compound with moments on an open d shell can be several times too narrow.", "r²SCAN+rVV10 can choose the wrong magnetic order, or give one to a crystal that really has none."], "values": {"surface_energy_J_per_m2": 0.36, "ionisation_energy_eV": 6.0, "electron_affinity_eV": 5.41, "ionisation_energy_hse06_eV": 6.72, "electron_affinity_hse06_eV": 4.84, "gap_at_face_eV": 0.59, "tensile_surface_stress_averaged_over_directions_N_per_m": 0.3, "outer_atoms_move_out_from_slab_middle_A": {"S": 0.04}, "moment_within_spheres_of_topmost_atoms_μB": {"V": 1.64}, "their_moment_within_spheres_in_the_crystal_μB": {"V": 1.64}}, "structure": {"cell": {"a": 10.899, "b": 7.277, "c": 6.225, "beta": 91.45}, "sites": [["V", "4g", 0, 0.247, 0], ["P", "4i", 0.3013, 0, 0.1685], ["S", "4i", 0.1098, 0, 0.1981], ["S", "4i", 0.3671, 0, 0.8604], ["S", "8j", 0.1313, 0.2646, 0.699]], "relaxed_in": "r²SCAN+rVV10", "starting_structure": "a calculated one from the Open Quantum Materials Database", "slab": {"atoms": 120, "thickness_A": 21.8, "surface_cell": {"a": 8.94, "b": 13.11, "gamma": 105.4}}}, "ground_state": {"method": "r²SCAN+rVV10", "program": "dft", "energy_above_hull_meV_per_atom": 0, "magnetic_order": "antiferromagnetic"}, "run_times": {"this_property": ["The learned potential PET-OMat, first guess at the structure, which DFT may not use (24 atoms): 10 s on 4 vCPUs (AMD EPYC).", "The learned potential PET-OMat, screening and relaxations of candidate slabs, 4 runs: from 92 s (at most 96 atoms, 1 face) to 7.5 min (at most 96 atoms, 13 faces) on 16 vCPUs, summing to 14 min.", "r²SCAN+rVV10 relaxation in a fixed cell, 6 runs (spin-polarised, cell with vacuum): from 50 s (48 atoms, 12 k-points, 4 steps) to 5.5 min (120 atoms, 6 k-points, 6 steps) on 16 vCPUs, summing to 17 min.", "r²SCAN+rVV10 single point, 12 runs (spin-polarised): from 12 s (48 atoms, 6 k-points, cell with vacuum) to 8.6 min (144 atoms, 8 k-points, cell with vacuum) on 16 vCPUs, summing to 27 min.", "r²SCAN+rVV10 single point with band energies, 5 runs (spin-polarised): from 8 s (24 atoms, 45 k-points, bands at 1 k-point) to 7.1 min (120 atoms, 12 k-points, bands at 17 k-points, cell with vacuum) on 16 vCPUs, summing to 15 min.", "HSE06 single point with band energies (24 atoms, 18 k-points, bands at 4 k-points, spin-polarised): 86 s on 16 vCPUs (AMD EPYC).", "HSE06 single point, 2 runs (spin-polarised, cell with vacuum): 8.9 min (48 atoms, 6 k-points) and 9.6 min (72 atoms, 4 k-points) on 16 vCPUs (Intel Xeon).", "HSE06 single point (96 atoms, 3 k-points, spin-polarised, cell with vacuum): 14 min on 32 vCPUs (Intel Xeon).", "Together these used 32 vCPU-hours.", "These runs were for 3 cuts of its faces together."]}}